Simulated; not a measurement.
{"formula": "Mg6SeS5", "space_group": "C2/m", "property": "point defect", "of": {"defect": "S on Se's site"}, "method": {"name": "HSE06 supercell at one k-point, with the atoms held where r²SCAN left them after a search in PBEsol, and corrected for its size", "program": "VASP 6.6.1, with our DFT code for the band gap and the permittivities, and pydefect 0.10.1 for the correction", "known_error": "This sort of defect wasn't checked systematically, but donors' levels deeper than 0.1 eV were 0.3 eV from measured ones on average, and anion vacancies' 0.5 eV; it binds localised holes less deeply than our study in r²SCAN, by up to 2 eV in the widest gaps."}, "notes": ["An electron that might trap itself beside it wasn't sought. Only the nearest neighbours are listed, so longer bonds may be left out.", "The remaining notes are on the crystal's structure and ground state.", "The gap in r²SCAN is typically 20 to 30% too narrow, by our tests."], "caution": "Some of these results are doubtful; see the notes after them.", "structure": {"cell": {"a": 6.43, "b": 11.138, "c": 6.428, "beta": 109.47}, "sites": [["Mg", "4i", 0.2568, 0, 0.7463], ["Mg", "8j", 0.245, 0.3293, 0.7475], ["Se", "2a", 0, 0, 0], ["S", "2d", 0, 0.5, 0.5], ["S", "4g", 0, 0.3336, 0], ["S", "4h", 0, 0.1667, 0.5]], "relaxed_in": "r²SCAN", "starting_structure": "a calculated one from the Alexandria database"}, "values": {"host_band_gap_eV": 3.54, "stable_charges": [0], "transition_levels": []}, "ground_state": {"method": "r²SCAN", "program": "our DFT code", "energy_above_hull_meV_per_atom": 9, "magnetic_order": "none"}, "notes_on_the_results": {"notes": ["Charges from +2 to −2 were calculated, in a supercell of 48 atoms whose images lie 9.8 Å apart. There, at one mean-value k-point, away from Γ, VASP relaxed 13 defect structures with PBEsol, and then, with r²SCAN, the best at each charge that the defect held. A relaxation stops, often at its first step in the second functional, once it is predicted to gain under 4 meV more in the first or 8 meV in the second, and that gain is counted. One that runs out of steps may have up to 50 meV left. The size correction (after Kumagai and Oba) uses a static permittivity of 15.3.", "VASP then ran HSE06 on two of the defect's structures and on the perfect cell, with the atoms held. Those are the states that were stable in r²SCAN or might become so, and the hybrid hasn't tested any other charge. The valence-band top is the perfect cell's highest level, moved by r²SCAN's step from its k-point to the true top, and the gap of 3.5 eV is HSE06's by our DFT code.", "The defect is neutral at every Fermi level, with no level found in the gap. No positive state was found to be stable in the gap. No negative state was found to be stable in the gap.", "Counting from the valence-band top, the study from r²SCAN's energies, in the same gap, has (+1/0) at 0.10 eV. That study's energy at a charge of +1 isn't plain r²SCAN's, whose self-interaction tends to spread a carrier. The trapped hole's energy is taken from its orbital, as calculated in the same structure without that carrier.", "At a charge of 0, it has 6 Mg at 2.62 Å, where Se had 6 Mg at 2.68 Å.", "In HSE06 some of the charge is in a band at a charge of +1, so that state is left out.", "HSE06 often makes so wide a gap too narrow, by a few tenths of an eV or, in the widest, by over 2 eV, so levels may lie further from one edge or both than is given, and one just inside the true gap may be missed."]}, "run_times": {"this_property": ["Our DFT code, r²SCAN single point (12 atoms, 36 k-points): 8 s on 4 vCPUs (AMD EPYC).", "Our DFT code, HSE06 single point with band energies (12 atoms, 3×3×3 k-mesh, bands at 3 k-points): 40 s on 16 vCPUs (AMD EPYC).", "Our DFT code, r²SCAN single point with band energies (12 atoms, 100 k-points, bands at 4 k-points): 9 s on 4 vCPUs (AMD EPYC).", "Our DFT code, r²SCAN DFPT Γ-point phonons, permittivity and Born charges with their ground state (12 atoms, 36 k-points, further k-points of its own for the field's response): 37 s on 16 vCPUs (AMD EPYC).", "pydefect, finite-size charge corrections, 18 runs: 1 to 2 s each on 4 vCPUs, summing to 33 s.", "Its runs, timed or not, include those on the perfect crystal, and the semilocal search for the defect's structures."]}}